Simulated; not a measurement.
{"formula": "Zr8Ni3Ag", "space_group": "P4/mmm", "property": "electric field gradients and quadrupole couplings", "method": {"name": "r²SCAN", "program": "dft", "known_error": "In our tests on 74 crystals, none a known magnet or with a U, 83 quadrupole couplings lay typically 10% from the measured ones, but small ones can be far off, and in four salts with nearly degenerate d orbitals Fe's Mössbauer splittings were mostly 1.6 to 3 times too large."}, "notes": ["The gradients are those of the magnetic state, whose order, uneven filling of the orbitals or slight distortion can give a site a gradient or an asymmetry that the structure's symmetry forbids. An NQR line leaves out the hyperfine field of that order, which would split it."], "caution": "Some of these results are doubtful; see the notes after them.", "values": {"sites": null}, "structure": {"cell": {"a": 3.231, "c": 22.062}, "sites": [["Zr", "2g", 0, 0, 0.1686], ["Zr", "2g", 0, 0, 0.314], ["Zr", "2h", 0.5, 0.5, 0.0727], ["Zr", "2h", 0.5, 0.5, 0.41], ["Ni", "1a", 0, 0, 0], ["Ni", "2h", 0.5, 0.5, 0.2423], ["Ag", "1b", 0, 0, 0.5]], "relaxed_in": "r²SCAN", "starting_structure": "a guess, made by putting other elements into another crystal's structure, and relaxing or resizing it with learned potentials"}, "ground_state": {"method": "r²SCAN", "program": "dft", "energy_above_hull_meV_per_atom": 47, "magnetic_order": "antiferromagnetic", "kind_of_order_is_decided_in_this_method": false}, "notes_on_the_results": {"notes": ["The gradients are for atoms at rest. Vzz is the tensor's principal value of largest size, in 10²¹ V/m², and η its asymmetry. C_Q is the size of eQVzz/h, for ⁶¹Ni, which has spin 3/2 and Q = +162 mb (Stone, IAEA, INDC(NDS)-0833, 2021). A site's number counts its element's sites in the structure's order. None is given as a value, since a gradient at Ni didn't settle.", "The gradient at Ni1 didn't settle, since its Vzz of about −0.29 changes by 0.08 on a coarser mesh of k-points.", "At Ni2, Vzz = −1.46 along c and η = 0.07, so ⁶¹Ni has C_Q = 5.72 MHz and its NQR line at 2.86 MHz. A coarser mesh of k-points changes it by 9%.", "By Löwdin's projections, Ni2's d orbitals hold 8.84 electrons, and dxy + dx²−y² − (dxz + dyz)/2 − dz² is +0.04, with z along the axis of Vzz. These counts move charge from anions to cations, so they compare only between sites with like neighbours, and to about 0.03 electron. A positive imbalance makes Vzz more positive, but uneven p orbitals, which aren't counted, often outweigh it.", "Vzz at other sites: Zr1 +2.77, Zr2 +1.85, Zr3 +2.79, Zr4 +1.44, Ag −4.93.", "At another element's site that isn't called unsure, a coarser mesh of k-points may change the gradient by up to a quarter, or by 0.04 × 10²¹ V/m² where it is small.", "The remaining notes are on the crystal's structure and ground state.", "The magnetic order is undecided, since the lowest states are too close to rank with confidence. Only some starts reach its moments, and DFT often gives such a metal moments that the real one lacks, so this one's may not be real."]}, "run_times": {"this_property": ["r²SCAN single point with electric field gradients, 2 runs (24 atoms, spin-polarised): 1.8 min (256 k-points) and 4.0 min (392 k-points) on 16 vCPUs.", "r²SCAN single point (24 atoms, 256 k-points, spin-polarised): 3.5 min on 16 vCPUs (Intel Xeon).", "Together these used 2.5 vCPU-hours."]}}